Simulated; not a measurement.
{"formula": "MgIrAsO6", "space_group": "P-31c", "property": "magnetic ordering temperature, exchange couplings and magnons", "method": {"name": "r²SCAN linear response, with a classical Monte Carlo", "program": "The DFT code and UppASD 6.0.2", "known_error": "Our tests had too few crystals with such spins to give its error, but a weak ferromagnet's temperature can be over ten times too high."}, "notes": ["These values belong to the calculated collinear order, which may well not be the real one, and another order would have others.", "The spins are turned slightly, with all the electrons free to relax, and the energy is mapped on E = −Σ J e·e over pairs of unit vectors, so a positive J favours parallel spins.", "The response is on a k-mesh of 600 points, with 192 empty bands and a smearing of 0.1 eV.", "Moments on 4d and 5d elements, here Ir, often shrink when they're turned far, which this model leaves out. Of the insulators on which we first tested this response against measurement, only one had such spins.", "The Curie–Weiss temperature is much rougher than an ordering temperature, and can have the wrong sign where couplings compete.", "A coupling's neighbours are the number of such pairs that an atom of its first site has, on average.", "The values leave out spin–orbit coupling.", "The remaining notes are on the crystal's structure and ground state.", "Without a U, r²SCAN can turn an insulating oxide or halide with moments into a metal.", "The magnetic orders were compared without spin–orbit coupling, which is strong on Ir, and can change which is lowest.", "r²SCAN can give a metal moments that are too large, or that the real one lacks, and can choose the wrong order."], "caution": "Some of these results are doubtful; see the notes after them.", "structure": {"cell": {"a": 4.971, "c": 8.856}, "sites": [["Mg", "2b", 0, 0, 0], ["Ir", "2c", "1/3", "2/3", 0.25], ["As", "2d", "2/3", "1/3", 0.25], ["O", "12i", 0.0172, 0.3614, 0.6364]], "relaxed_in": "r²SCAN", "starting_structure": "a calculated one from the Alexandria database"}, "values": {"neel_temperature_K": 262, "mean_field_temperature_K": 453, "curie_weiss_temperature_K": 419, "model_keeps_the_order": true, "magnon_bandwidth_meV": 195, "fastest_magnon_speed_km_per_s": 11, "slowest_magnon_speed_km_per_s": 3.0, "mean_spins_with_what_they_induce_μB": {"Ir": 1.95}, "chief_couplings": [{"pair": "Ir–Ir", "distance_Å": 4.97, "neighbours": 6, "spins": "parallel", "J_meV": 21.2}, {"pair": "Ir–Ir", "distance_Å": 5.28, "neighbours": 6, "spins": "opposed", "J_meV": -0.37}, {"pair": "Ir–Ir", "distance_Å": 8.61, "neighbours": 6, "spins": "parallel", "J_meV": -2.0}, {"pair": "Ir–Ir", "distance_Å": 9.94, "neighbours": 6, "spins": "parallel", "J_meV": -1.1}]}, "ground_state": {"method": "r²SCAN", "program": "dft", "energy_above_hull_meV_per_atom": 69, "magnetic_order": "antiferromagnetic"}, "notes_on_the_results": {"notes": ["An oxide or a halide without a gap is often a false metal, whose couplings can be far from the real crystal's.", "In this calculation it has a gap of only 0.06 eV. That is judged on a k-mesh, between whose points so narrow a gap may close. The moment on O (0.13 μB) counts as induced, and not as a spin.", "All of one atom's couplings add up to: Ir +117 meV. In such a sum each counts as positive where it favours this order. The model fades them out between 7 and 14 Å, and each sum is of the faded ones, though the chief couplings are given whole. In the model, parallel spins lie 4.5 meV per spin above this order, with the structure held.", "In the model this order is stable against every small turn, so no spiral, canting or other order lies lower.", "The magnons are from linear spin-wave theory without anisotropy. The highest magnons lie above this calculation's gap of about 0.06 eV, though the theory assumes that they lie far below the electrons' own excitations. So their bandwidth may be far too high.", "The remaining notes are on the crystal's structure and ground state.", "Spin–orbit coupling takes the ground state's density of states at the Fermi level from 0.12 to 0.07 per eV per atom.", "By the formula's charges, its Ir has four 5d electrons, and in an octahedron spin–orbit coupling usually leaves such an ion with no moment (J = 0). So the real crystal may well have no moments on Ir, and no order of them. In our tests K₂OsBr₆ and Ba₂YIrO₆ kept their moments even with the coupling, though both are really non-magnetic (Warzanowski et al., doi:10.1103/PhysRevB.108.125120, 2023; and Hammerath et al., arXiv:1707.06027, 2017)."]}, "run_times": {"this_property": ["r²SCAN single point (18 atoms, 75 k-points, spin-polarised, light settings): 13 s on 4 vCPUs (AMD EPYC).", "r²SCAN single point with exchange couplings (18 atoms, 600 k-points, spin-polarised): 28 min on 16 vCPUs (AMD EPYC).", "UppASD, classical Heisenberg Monte Carlo temperature scan with the model's ground state and spin waves (2 spins and 128 couplings per cell, supercells of some thousands of spins): 34 s on 16 vCPUs (Intel Xeon).", "Together these used 7.7 vCPU-hours."]}}